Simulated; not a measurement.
{"formula": "LiGdNiPb", "space_group": "F-43m", "property": "orbital make-up of the electronic states", "method": {"name": "r²SCAN, with Löwdin's projections of the states", "program": "our DFT code", "known_error": "In our tests on 61 crystals, our DFT code and VASP agreed within 0.05 eV on a centre and 1 point on a share nine times in ten, but another choice of orbitals often changes a share by 10 to 60% of itself, and typically moves a centre by 0.1 eV, or by 0.3 for an early metal's d and 0.7 for a metal's p."}, "notes": ["Our DFT code projects the states on free atoms' orbitals, made orthogonal by Löwdin's method, and our own script averages over energy, so counts and shares are approximate.", "A shell's centre is the mean energy of the middle 80% of its filled states, over all its element's atoms, and its marks are the means around their 10% and 90% points. Its count includes its share of the bonds, so a formally empty shell has one too.", "r²SCAN puts Gd's filled 4f states about 3 eV too high, and its empty ones too low.", "Energies are from the valence-band top, and states are counted down to −12 eV, or −17 for Gd 5d, Pb 6s and Pb 6p. A shell may have gaps between its marks, so its centre is a mean and needn't be a level. Weight in a distant band can pull a mark far out, and the centre too.", "The shares of the highest filled and the lowest empty state are means over any states that are degenerate with them. Those within 0.3 eV can differ, since a flatter band nearby can outweigh that state.", "The rest of the states lies in shells that aren't named, such as most elements' outer s, or in no orbital, as between the atoms. Most metals' empty p shells aren't projected on, so their neighbours' counts and shares take in part of that weight.", "The d shell of Gd is wide enough to take in part of the neighbours' states, so its weight in the filled states can be too high.", "These states are calculated without spin–orbit coupling, which would split Gd 4f and Pb 6p.", "The remaining notes are on the crystal's structure and ground state.", "Without spin–orbit coupling, the gap in r²SCAN of a compound of Pb, Bi or Po can be far wider than the real one, as it is in PbTe and Bi₂Te₃.", "r²SCAN can choose the wrong magnetic order, or give one to a crystal that really has none."], "structure": {"cell": {"a": 6.645}, "sites": [["Li", "4a", 0, 0, 0], ["Gd", "4c", 0.25, 0.25, 0.25], ["Ni", "4b", 0.5, 0.5, 0.5], ["Pb", "4d", 0.75, 0.75, 0.75]], "relaxed_in": "r²SCAN", "starting_structure": "a calculated one from the Alexandria database"}, "values": {"filled_shells": {"Gd 5d": {"electrons_per_atom": 2.5, "centre_eV": -2.01, "lower_mark_eV": -6.2, "upper_mark_eV": -0.5}, "Gd 4f": {"electrons_per_atom": 7.1, "centre_eV": -5.15, "lower_mark_eV": -5.2, "upper_mark_eV": -5.1}, "Ni 3d": {"electrons_per_atom": 8.9, "centre_eV": -1.51, "lower_mark_eV": -2.5, "upper_mark_eV": -0.8}, "Pb 6s": {"electrons_per_atom": 1.4, "centre_eV": -9.14, "lower_mark_eV": -9.6, "upper_mark_eV": -7.2}, "Pb 6p": {"electrons_per_atom": 3.3, "centre_eV": -2.54, "lower_mark_eV": -4.2, "upper_mark_eV": -0.7}}, "shares_within_0.3_eV_of_the_valence_band_top_percent": {"Gd 5d": 61, "Pb 6p": 16, "Ni 3d": 14, "Gd 4f": 1, "the rest": 7}, "shares_within_0.3_eV_of_the_conduction_band_bottom_percent": {"Gd 5d": 40, "Ni 3d": 37, "Pb 6p": 11, "Gd 4f": 2, "Pb 6s": 1, "the rest": 10}, "shares_of_the_highest_filled_state_percent": {"Gd 5d": 78, "Pb 6p": 11, "Ni 3d": 3, "Gd 4f": 1, "the rest": 8}, "shares_of_the_lowest_empty_state_percent": {"Ni 3d": 45, "Gd 5d": 36, "Pb 6p": 8, "Pb 6s": 1, "Gd 4f": 1, "the rest": 10}}, "ground_state": {"method": "r²SCAN", "program": "our DFT code", "energy_above_hull_meV_per_atom": 73, "magnetic_order": "antiferromagnetic"}, "run_times": {"this_property": ["Our DFT code, r²SCAN single point with density of states (8 atoms, 7×7×7 k-mesh, 14×14×14 k-mesh for the density of states, spin-polarised): 22 s on 16 vCPUs (AMD EPYC)."]}}